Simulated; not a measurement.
{"formula": "Ta5Cu4Si4", "space_group": "I4/m", "property": "orbital make-up of the electronic states", "method": {"name": "r²SCAN, with Löwdin's projections of the states", "program": "our DFT code", "known_error": "In our tests on 61 crystals, our DFT code and VASP agreed within 0.05 eV on a centre and 1 point on a share nine times in ten, but another choice of orbitals often changes a share by 10 to 60% of itself, and typically moves a centre by 0.1 eV, or by 0.3 for an early metal's d and 0.7 for a metal's p."}, "notes": ["Our DFT code projects the states on free atoms' orbitals, made orthogonal by Löwdin's method, and our own script averages over energy, so counts and shares are approximate.", "A shell's centre is the mean energy of the middle 80% of its filled states, over all its element's atoms, and its marks are the means around their 10% and 90% points. Its count includes its share of the bonds, so a formally empty shell has one too.", "Energies are from the Fermi level, and states are counted down to −12 eV, or −17 for Ta 5d and Si 3p. A shell may have gaps between its marks, so its centre is a mean and needn't be a level. Weight in a distant band can pull a mark far out, and the centre too.", "Densities of states are of both spins, and are converged to about 5%, except beside narrow peaks and in dips. Those at the Fermi level are averaged over about 0.1 eV, so beside a steep edge they take in its tail.", "The rest of the states lies in shells that aren't named, such as most elements' outer s, or in no orbital, as between the atoms. Most metals' empty p shells aren't projected on, so their neighbours' counts and shares take in part of that weight.", "These states are calculated without spin–orbit coupling, which would split Ta 5d."], "structure": {"cell": {"a": 10.111, "c": 3.593}, "sites": [["Ta", "2a", 0, 0, 0], ["Ta", "8h", 0.3044, 0.3707, 0], ["Cu", "8h", 0.104, 0.5817, 0], ["Si", "8h", 0.0589, 0.2532, 0]], "relaxed_in": "r²SCAN", "starting_structure": "a calculated one, made by putting other elements into a structure from the Materials Project or the Crystallography Open Database and relaxing it with the learned potential PET-OMat"}, "values": {"filled_shells": {"Ta 5d": {"electrons_per_atom": 4.2, "centre_eV": -2.75, "lower_mark_eV": -6.6, "upper_mark_eV": -0.7}, "Cu 3d": {"electrons_per_atom": 9.7, "centre_eV": -3.96, "lower_mark_eV": -5.4, "upper_mark_eV": -2.4}, "Si 3p": {"electrons_per_atom": 3.2, "centre_eV": -4.26, "lower_mark_eV": -6.9, "upper_mark_eV": -1.5}}, "states_at_the_fermi_level_per_eV_per_atom": 0.25, "mean_states_per_eV_per_atom_in_ranges_from_the_fermi_level": {"−1.5 to 0 eV": 0.44, "−0.3 to 0 eV": 0.27, "0 to 0.3 eV": 0.24, "0 to 1.5 eV": 0.33}, "shares_at_the_fermi_level_percent": {"Ta 5d": 70, "Si 3p": 11, "Cu 3d": 9, "the rest": 9}, "states_at_the_fermi_level_per_eV_per_atom_of_its_element": {"Ta 5d": 0.46, "Cu 3d": 0.075, "Si 3p": 0.091}}, "ground_state": {"method": "r²SCAN", "program": "our DFT code", "energy_above_hull_meV_per_atom": 0, "magnetic_order": "none"}, "notes_on_the_results": {"notes": ["Within 1.5 eV of the Fermi level the density of states, per eV and atom and averaged over about 0.1 eV, is highest (0.66) at the lower end of that range. Within 1.5 eV of the Fermi level it is lowest (0.23) at +0.30 eV."]}, "run_times": {"this_property": ["Our DFT code, r²SCAN single point with density of states (13 atoms, 11×11×11 k-mesh, 19×19×19 k-mesh for the density of states): 84 s on 16 vCPUs (AMD EPYC)."]}}